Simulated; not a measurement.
{"formula": "Sr2Ca6Mg", "space_group": "P-6m2", "property": "magnetic ground state among collinear orders", "method": {"name": "r²SCAN", "program": "dft", "known_error": "On metals with no moment on V to Ni or in an f shell in our tests, it told rightly whether a magnet has a net moment or is an antiferromagnet in 4 of 7, gave moments to 7 of 18 that have no magnetic order, and made weak magnets' moments several times too large. Its competing phases and elements may have used any of our builds. Put on one zero, their energies agreed within 0.13 meV per atom in nine of ten, but about one magnetic run in fifty ended in another state."}, "notes": ["The moments are spins alone, and a site's is that within a sphere whose radius is about 0.4 of its atom's shortest bond.", "A label such as Ca2 counts that element's sites, in the structure's order.", "The polarisation is averaged over about 0.1 eV."], "caution": "Some of these results are doubtful; see the notes after them.", "values": {"magnetic_order": "ferrimagnetic", "kind_of_order_is_decided_in_this_method": false, "net_moment_μB_per_formula_unit": 0.25, "magnetisation_T": 0.007, "site_moments_μB": {"Ca2": -0.04, "Ca3": 0.05}, "spin_polarisation_at_fermi_level_percent": 6, "list_of_orders": [{"order": "weak moments", "energy_meV_per_magnetic_atom": 0}, {"order": "weak moments with another filling of the orbitals", "energy_meV_per_magnetic_atom": 5.1}, {"order": "no moments", "energy_meV_per_magnetic_atom": 17.4}]}, "structure": {"cell": {"a": 3.985, "c": 28.894}, "sites": [["Sr", "2g", 0, 0, 0.3203], ["Ca", "2g", 0, 0, 0.0914], ["Ca", "2h", "1/3", "2/3", 0.2023], ["Ca", "2h", "1/3", "2/3", 0.4359], ["Mg", "1c", "1/3", "2/3", 0]], "relaxed_in": "r²SCAN", "starting_structure": "a calculated one from the Alexandria database"}, "ground_state": {"method": "r²SCAN", "program": "dft", "energy_above_hull_meV_per_atom": 89}, "notes_on_the_results": {"notes": ["By their coarse meshes of k-points, the list's energies can be several meV off.", "The magnetic order is undecided, since a rougher run with opposed spins, which are slight within the atomic spheres, ended near or below parallel spins and wasn't followed up. The values are for the lowest of the other states. Spins are parallel out to 3.98 Å, and opposed in all of the Ca3–Sr pairs at 4.06 Å and in none of the Ca2–Sr pairs at 4.11 Å. DFT often gives a metal weak moments that the real one lacks, so this one's may not be real.", "No state is clearly lower than this one, of those found from seven collinear starts. The list's distances and energies, per Sr or Ca atom, are from rougher runs with fewer k-points, on the structure relaxed from parallel spins. With the two compared states relaxed and with the full k-points, the best other state whose large spins aren't parallel, which has no moments, lies 17.1 meV per Sr or Ca atom higher. One rougher run, whose opposed spins are slight within the atomic spheres, ended 2.8 meV per Sr or Ca atom above parallel spins, and isn't counted among the other states. So parallel spins may lead by less or not at all."]}}